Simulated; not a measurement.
{"material": "amorphous Zr₅₀Ti₃₀Pb₂₀ oxide", "nominal_atomic_percent": {"O": 64.29, "Pb": 7.14, "Ti": 10.71, "Zr": 17.86}, "how_its_cells_were_made": "The learned potential PET-MAD-S 1.6 cooled 6 melts of about 101 atoms (starting temperature 3700 to 4400 K) at 80 to 96 K/ps, with its pressure corrected to DFT's, to 45% of their starting temperature, and then to 300 K in a few ps. VASP, in r²SCAN+rVV10 without spin, then relaxed each glass's atoms and volume at 0 K. Springs kept the hot anions from pairing. So fast a quench leaves more disorder than a real glass has, and the composition may really crystallise or unmix.", "cells": 6, "density": {"method": "The volume that VASP's r²SCAN+rVV10 gave after the learned potential's quench.", "known_error": "It was 4% from the measured density (root mean square) in 45 oxide glasses and dense films.", "g_per_cm3": 5.7}, "thermal_conductivity": {"method": "Calculated by the harmonic theory of Allen and Feldman, in r²SCAN+rVV10 without spin, by our plane-wave PAW DFT code. That relaxed each cell's atoms again at its volume, to 0.003 eV/Å, and found its force constants by perturbation theory, at 500 eV and Γ. They were interpolated to 4×4×4 wavevectors, with the long-ranged forces of the Born charges. A mode's diffusivity sums its couplings to the others by the heat flux, and we gave that sum's delta function a Gaussian's standard deviation of 1 to 1.1 meV, which is four spacings of the lower half of the modes. The modes have Bose–Einstein statistics, and the structure is frozen at every temperature. Anharmonicity, the long free paths of sound waves, any electrons' heat and a film's interfaces are left out.", "known_error": "It usually reads low, and it failed its check on films. For about 55 bulk oxide glasses at room temperature, it gave a median 0.8 of the measured value, and 0.65 to 1.1 for eight in ten. About a quarter of those were measured as diffusivities, which we multiplied by our own heat capacities. For 19 oxide and nitride films the median was 0.8 too, but that range was 0.5 to 1.6, and it predicted the changes between one laboratory's films no better than assuming none. In–Zn and In–Ga–Zn oxides read 0.45 to 0.75, and no oxide of Hf or Zr could be checked. Other temperatures are nearly unchecked, and the cold values can be much lower still, as Si₃N₄'s was at 100 K.", "numerical_tests": "In tests on three to fourteen oxide cells each, other k-points, a higher cutoff or HSE06 moved the value at 300 K by under 2%. Twice the atoms moved Al₂O₃'s by 2%, and SiO₂'s by −1 ± 8%. VASP's force constants, with our own sum, agreed within 3% in two cells.", "at_300_k_w_per_m_k": 0.818, "its_standard_error_over_the_cells": 0.02, "by_cell_at_300_k_w_per_m_k": {"1": 0.812, "2": 0.849, "3": 0.765, "4": 0.786, "5": 0.769, "6": 0.925}, "thermal_diffusivity_at_300_k_mm2_per_s": 0.347, "by_temperature_w_per_m_k": {"100 K": 0.379, "150 K": 0.547, "200 K": 0.67, "250 K": 0.757, "300 K": 0.818, "400 K": 0.894, "500 K": 0.936, "600 K": 0.961}}, "minimum_thermal_conductivity": {"method": "Cahill and Pohl's formula, for comparison, with the speeds of sound from Voigt's averages of VASP's r²SCAN+rVV10 elastic constants. For those a learned potential proposed how the ions follow a strain.", "known_error": "For about 75 oxides and nitrides, the value at 300 K was a median 1.0 times the measured one, and 0.7 to 1.6 for eight in ten. Such cells' Young's moduli average about a fifth under the measured ones, so the speeds are probably a tenth low.", "longitudinal_and_transverse_speeds_km_per_s": [4.9, 2.56], "at_300_k_w_per_m_k": 0.89, "at_high_temperature_w_per_m_k": 0.98}, "thermodynamics": {"method": "Our harmonic sums over the same r²SCAN+rVV10 modes of our DFT code, at constant volume.", "known_error": "They weren't checked against measurements. They leave out anharmonicity, expansion, the glass transition and the configurational entropy.", "heat_capacity_j_per_g_k": {"100 K": 0.174, "150 K": 0.261, "200 K": 0.328, "250 K": 0.377, "300 K": 0.413, "400 K": 0.457, "500 K": 0.483, "600 K": 0.498}, "vibrational_entropy_at_300_k_j_per_k_and_mole_of_atoms": 20.8, "zero_point_energy_mev_per_atom": 65.8}, "vibrations": {"method": "Our sums over the same harmonic r²SCAN+rVV10 modes and Allen–Feldman diffusivities of our DFT code, with the cells pooled. A participation ratio is 1 where all atoms share a mode's energy equally.", "known_error": "They weren't checked against measurements. In four cells of various glasses, VASP's wavenumbers agreed within about 5 cm⁻¹ (root mean square). So small a cell describes the lowest band poorly, and overstates a localised mode's participation ratio.", "columns": ["per cent of the modes", "their mean diffusivity in mm²/s", "per cent of the conductivity at 300 K", "their mean participation ratio at Γ", "per cent of the infrared intensity at Γ, by the Born charges of every cell"], "by_wavenumber_per_cm": {"0 to 50": [3.0, 0.487, 5.5, 0.06, 0.3], "50 to 100": [7.9, 0.351, 10.4, 0.17, 1.3], "100 to 150": [8.0, 0.43, 12.5, 0.35, 1.9], "150 to 200": [8.7, 0.382, 11.8, 0.38, 3.3], "200 to 250": [8.9, 0.378, 11.5, 0.42, 6.1], "250 to 300": [8.8, 0.351, 10.0, 0.44, 9.9], "300 to 350": [7.9, 0.329, 8.0, 0.42, 10.3], "350 to 400": [7.7, 0.314, 7.0, 0.4, 12.6], "400 to 450": [7.4, 0.295, 5.8, 0.37, 12.6], "450 to 500": [7.0, 0.286, 5.0, 0.34, 12.0], "500 to 550": [5.9, 0.296, 4.0, 0.31, 8.5], "550 to 600": [4.7, 0.299, 2.9, 0.3, 6.5], "600 to 650": [3.4, 0.279, 1.8, 0.27, 5.5], "650 to 700": [3.0, 0.31, 1.5, 0.27, 3.0], "700 to 750": [2.8, 0.275, 1.1, 0.24, 2.4], "750 to 800": [2.7, 0.242, 0.9, 0.19, 2.2], "800 to 850": [1.6, 0.145, 0.3, 0.1, 0.9], "850 to 900": [0.5, 0.088, 0.0, 0.04, 0.7]}}, "dielectric_response": {"method": "Perturbation theory in r²SCAN+rVV10 by our DFT code, on a shifted 2×2×2 mesh, with the ions' part from the harmonic modes at Γ. One soft mode can dominate that part in a cell, so these are medians over every cell.", "known_error": "These weren't themselves checked against measurements. In 356 oxide cells both constants were a median 2% above those of a method in VASP, whose static constant erred by about 25% against measured oxides. That one was 1.6 to 1.8 times too high for five of nine films with much La or Zr, and only 0.4 to 0.6 of the four highest measured constants, those of Nb₂O₅, SrTa₂O₆, LaLuO₃ and a bismuth borate.", "electronic_dielectric_constant": 4.84, "static_dielectric_constant": 26.0, "mean_born_charges_e": {"O": -2.61, "Pb": 3.25, "Ti": 4.8, "Zr": 5.22}}, "run_times": ["r²SCAN+rVV10 relaxation, perturbation theory with a field and Allen–Feldman sums in our DFT code, 6 runs (98 to 103 atoms): 587 to 802 s each on 16 vCPUs (AMD EPYC)."]}